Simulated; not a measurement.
{"material": "amorphous Al₀.₆Lu₀.₄O₁.₅ on GaSb", "family": "amorphous insulators on silicon, germanium and other cubic channels", "design": {"channel": "GaSb", "host": "Al", "guest": "Lu", "share": 0.4, "nitrogen": 0}, "what": "one periodic stack of amorphous Al₀.₆Lu₀.₄O₁.₅ and GaSb(001), with two interfaces", "formula": "Al41Ga48Lu27O114Sb40", "method": "A stack is periodic, with two abrupt interfaces on GaSb(001), and has no native oxide, interlayer, hydrogen or fixed charge. Both of the channel's faces end in Ga. The insulator has just enough extra anions to take the electrons of the faces' cut bonds. The insulator was melted and quenched between the faces by the learned potential PET-MAD, with every mass set to 25 u, under restraints that keep the channel whole, its back bonds free of anions, the anions apart and the film unpolarised. Then r²SCAN relaxed it for up to about eight steps at one k-point, with the channel's inner planes held, and lined up the two sides by the potentials at their atoms. The insulator's edges are medians over 6 cells of the glass alone, which PET-MAD quenched and r²SCAN relaxed. They are from PBE0 with 1/ε∞ of exact exchange, in one snapshot of PET-MAD's zero-point and 300 K vibrations. The channel's edges are HSE06's at r²SCAN's lattice, with the valence edge raised as spin–orbit coupling raises r²SCAN's. The code is our DFT code, but for the channel's lattice and spin–orbit shift and the glass's ε∞, which are VASP's.", "check_against_measurements": {"summary": "This method failed its check, against internal photoemission from one group on 12 channels and photoemission from seven groups on silicon. Between channels, a change in the insulator's conduction edge over the channel's valence edge was 0.68 eV off (root mean square), where 0.5 was allowed and predicting no change gives 0.70. A change of insulator was 0.69 eV off for electrons, against 0.64, and 0.87 for holes, against 0.92. Without silica, both were about twice as far off as predicting no change. Against internal photoemission, the conduction edges of insulators other than silica lay 0.5 eV too low on silicon, on average, and 0.5 eV too high on germanium. Barriers for holes were 0.7 eV too high on average, and Al₂O₃'s and HfO₂'s on silicon 0.9 to 2.3 eV too high. Nine of the alloy channels weren't compared, SiGe among them. The channel's gap, which the barrier for electrons subtracts, is unchecked, as are the density, the permittivity and the bonds.", "properties": {}}, "caveats": ["The potential feels no long-range field, and it sets where the ions near the interface end up, and so the interface's dipole. Melting eight pairs again in r²SCAN moved their mean barriers by up to 0.7 eV, and the standard errors leave that out.", "A stack has a gap if r²SCAN gives it over 0.3 eV at its one k-point. The others are averaged in, and the mean is unsound if they are the majority.", "By our own rule, a cell is partly crystallised if its cations' strongest Bragg peak is over half a perfect crystal's. Glassy ones have 0.15 to 0.4 of it, and some lie between.", "The hybrid's gaps of these glasses can miss those of real films by about 2 eV either way. Silica's is 9.9 eV against a measured 8.9 (Afanas'ev and Stesmans, 2000)."], "against_photoemission": "This very pair wasn't compared. In the check's Al₂O₃ on GaSb, the insulator's conduction edge over the channel's valence edge is within 0.1 eV of one group's measured value, and the barrier for holes is 1.14 eV above what follows from that group's gap of the insulator. This design may miss by another amount.", "this_stack": {"electron_barrier_ev": 1.993, "hole_barrier_ev": 3.967, "r2scan_gap_at_one_k_point_ev": 1.129}, "mean_of_all_stacks": {"electron_barrier_ev": 2.357, "hole_barrier_ev": 3.603, "percent_with_a_gap": 100.0}, "partly_crystallised": false, "strongest_bragg_peak_of_the_cations": 0.14, "mean_atom_of_the_channel_faces": {"bonds_to_insulator_anions": 2.0, "bonds_to_insulator_cations": 0.125, "bonds_along_the_face": 0.0, "share_with_under_four_bonds": 0.062}, "largest_force_left_ev_angstrom": 0.023, "quench_ps": 14.1, "structure_from_learned_potential": {"lattice_angstrom": [[12.272, 0.0, 0.0], [0.0, 12.272, 0.0], [0.0, 0.0, 32.523]], "sites_fractional": [["Ga", 0.0269, 0.0145, 0.4753], ["Ga", 0.2405, 0.1972, 0.4771], ["Ga", 0.031, 0.5245, 0.4628], ["Ga", 0.2422, 0.7175, 0.4732], ["Ga", 0.5161, 0.0449, 0.4725], ["Ga", 0.7346, 0.2337, 0.4829], ["Ga", 0.5443, 0.5398, 0.463], ["Ga", 0.7165, 0.758, 0.4828], ["Sb", 0.1392, 0.3643, 0.4284], ["Sb", 0.3749, 0.1263, 0.4209], ["Sb", 0.1303, 0.8689, 0.4284], ["Sb", 0.3797, 0.6252, 0.42], ["Sb", 0.6413, 0.3742, 0.4274], ["Sb", 0.8789, 0.1283, 0.4318], ["Sb", 0.6204, 0.8859, 0.4277], ["Sb", 0.869, 0.6418, 0.4299], ["Ga", 0.0013, 0.2523, 0.3802], ["Ga", 0.248, 0.9932, 0.3775], ["Ga", 0.9986, 0.7525, 0.3794], ["Ga", 0.251, 0.4954, 0.3774], ["Ga", 0.5052, 0.2579, 0.3779], ["Ga", 0.7539, 0.0028, 0.3802], ["Ga", 0.5025, 0.7576, 0.3772], ["Ga", 0.7597, 0.5069, 0.3791], ["Sb", 0.125, 0.125, 0.3302], ["Sb", 0.375, 0.375, 0.3302], ["Sb", 0.125, 0.625, 0.3302], ["Sb", 0.375, 0.875, 0.3302], ["Sb", 0.625, 0.125, 0.3302], ["Sb", 0.875, 0.375, 0.3302], ["Sb", 0.625, 0.625, 0.3302], ["Sb", 0.875, 0.875, 0.3302], ["Ga", 0.0, 0.0, 0.283], ["Ga", 0.25, 0.25, 0.283], ["Ga", 0.0, 0.5, 0.283], ["Ga", 0.25, 0.75, 0.283], ["Ga", 0.5, 0.0, 0.283], ["Ga", 0.75, 0.25, 0.283], ["Ga", 0.5, 0.5, 0.283], ["Ga", 0.75, 0.75, 0.283], ["Sb", 0.125, 0.375, 0.2358], ["Sb", 0.375, 0.125, 0.2358], ["Sb", 0.125, 0.875, 0.2358], ["Sb", 0.375, 0.625, 0.2358], ["Sb", 0.625, 0.375, 0.2358], ["Sb", 0.875, 0.125, 0.2358], ["Sb", 0.625, 0.875, 0.2358], ["Sb", 0.875, 0.625, 0.2358], ["Ga", 0.0, 0.25, 0.1887], ["Ga", 0.25, 0.0, 0.1887], ["Ga", 0.0, 0.75, 0.1887], ["Ga", 0.25, 0.5, 0.1887], ["Ga", 0.5, 0.25, 0.1887], ["Ga", 0.75, 0.0, 0.1887], ["Ga", 0.5, 0.75, 0.1887], ["Ga", 0.75, 0.5, 0.1887], ["Sb", 0.125, 0.125, 0.1415], ["Sb", 0.375, 0.375, 0.1415], ["Sb", 0.125, 0.625, 0.1415], ["Sb", 0.375, 0.875, 0.1415], ["Sb", 0.625, 0.125, 0.1415], ["Sb", 0.875, 0.375, 0.1415], ["Sb", 0.625, 0.625, 0.1415], ["Sb", 0.875, 0.875, 0.1415], ["Ga", 0.9938, 0.0059, 0.0944], ["Ga", 0.2486, 0.2519, 0.0913], ["Ga", 0.9983, 0.4998, 0.0926], ["Ga", 0.2478, 0.7531, 0.0975], ["Ga", 0.4927, 0.0113, 0.0918], ["Ga", 0.7376, 0.2648, 0.0968], ["Ga", 0.5091, 0.4937, 0.0935], ["Ga", 0.7483, 0.7532, 0.0926], ["Sb", 0.1178, 0.373, 0.042], ["Sb", 0.3728, 0.1373, 0.0397], ["Sb", 0.1166, 0.8692, 0.052], ["Sb", 0.3798, 0.6336, 0.0509], ["Sb", 0.6139, 0.3626, 0.0431], ["Sb", 0.8659, 0.1478, 0.0506], ["Sb", 0.6315, 0.8967, 0.0443], ["Sb", 0.871, 0.6244, 0.0457], ["Ga", 0.9539, 0.2775, 0.9936], ["Ga", 0.2432, 0.9822, 0.005], ["Ga", 0.0221, 0.7258, 0.0023], ["Ga", 0.2316, 0.5338, 0.0074], ["Ga", 0.4969, 0.2378, 0.9745], ["Ga", 0.7181, 0.0703, 0.0002], ["Ga", 0.4569, 0.8087, 0.0145], ["Ga", 0.7562, 0.4812, 0.0013], ["Lu", 0.379, 0.1196, 0.5706], ["O", 0.053, 0.2742, 0.8241], ["Al", 0.0399, 0.5485, 0.7952], ["Lu", 0.1086, 0.0141, 0.8956], ["Al", 0.2556, 0.1105, 0.7041], ["O", 0.3951, 0.7256, 0.8547], ["O", 0.9858, 0.9634, 0.5273], ["O", 0.7712, 0.6995, 0.6153], ["Al", 0.3365, 0.21, 0.8852], ["Al", 0.1945, 0.7117, 0.7403], ["Lu", 0.4645, 0.6491, 0.54], ["O", 0.273, 0.5547, 0.6515], ["Lu", 0.125, 0.0238, 0.5648], ["Al", 0.8466, 0.5793, 0.6265], ["O", 0.7236, 0.6227, 0.7528], ["O", 0.4014, 0.0456, 0.6313], ["O", 0.6114, 0.6511, 0.4962], ["O", 0.1707, 0.3652, 0.6259], ["O", 0.2806, 0.5172, 0.9498], ["O", 0.3935, 0.0742, 0.8656], ["O", 0.9838, 0.0999, 0.7745], ["O", 0.3431, 0.2327, 0.5165], ["O", 0.2749, 0.5898, 0.7358], ["Lu", 0.1966, 0.2827, 0.7887], ["O", 0.2029, 0.0079, 0.9514], ["O", 0.5598, 0.1133, 0.5892], ["O", 0.8769, 0.4054, 0.9748], ["Al", 0.6683, 0.357, 0.7644], ["Al", 0.6246, 0.581, 0.7179], ["O", 0.3914, 0.7053, 0.6722], ["O", 0.1984, 0.1735, 0.8929], ["O", 0.4998, 0.3873, 0.9575], ["O", 0.5853, 0.6471, 0.8246], ["Lu", 0.4743, 0.1389, 0.8013], ["Al", 0.5456, 0.0146, 0.6364], ["O", 0.8921, 0.7675, 0.7703], ["O", 0.7628, 0.1662, 0.8984], ["Al", 0.9245, 0.4636, 0.9266], ["O", 0.3257, 0.2314, 0.6934], ["Lu", 0.7958, 0.0339, 0.6335], ["O", 0.2914, 0.9622, 0.566], ["Al", 0.3934, 0.4472, 0.9291], ["Al", 0.8717, 0.7874, 0.6381], ["O", 0.4783, 0.8284, 0.7434], ["O", 0.0696, 0.4427, 0.9262], ["O", 0.8418, 0.8273, 0.6891], ["Al", 0.1469, 0.5608, 0.9322], ["O", 0.7611, 0.7933, 0.9463], ["Al", 0.1285, 0.2959, 0.5806], ["O", 0.1289, 0.1266, 0.6779], ["O", 0.5993, 0.3511, 0.8815], ["O", 0.5066, 0.5953, 0.6087], ["Al", 0.109, 0.0268, 0.7793], ["Al", 0.0459, 0.0365, 0.6499], ["O", 0.9761, 0.1284, 0.8731], ["O", 0.4624, 0.3478, 0.5857], ["O", 0.9485, 0.7399, 0.5474], ["O", 0.9202, 0.9516, 0.9018], ["O", 0.2812, 0.7944, 0.772], ["O", 0.3491, 0.3557, 0.8922], ["O", 0.5324, 0.8114, 0.5581], ["Lu", 0.7584, 0.5925, 0.8182], ["O", 0.4847, 0.5319, 0.8978], ["O", 0.9597, 0.4734, 0.51], ["Lu", 0.6107, 0.0877, 0.9002], ["Lu", 0.0598, 0.2841, 0.8924], ["O", 0.9749, 0.1951, 0.946], ["O", 0.7764, 0.3106, 0.5349], ["O", 0.9827, 0.0997, 0.6075], ["Al", 0.872, 0.8856, 0.9488], ["O", 0.9041, 0.6057, 0.9196], ["O", 0.7851, 0.0944, 0.568], ["O", 0.1229, 0.6233, 0.9813], ["O", 0.6331, 0.3874, 0.6292], ["O", 0.8313, 0.7446, 0.8691], ["O", 0.9568, 0.5235, 0.7523], ["O", 0.9533, 0.6692, 0.6497], ["O", 0.1165, 0.6004, 0.6044], ["O", 0.9133, 0.3257, 0.7004], ["O", 0.8166, 0.1953, 0.8133], ["Al", 0.5152, 0.6601, 0.8722], ["Lu", 0.0025, 0.1876, 0.717], ["O", 0.6946, 0.5415, 0.9541], ["O", 0.6079, 0.7175, 0.9064], ["O", 0.1385, 0.1014, 0.4984], ["Al", 0.8933, 0.8669, 0.5492], ["O", 0.8049, 0.5258, 0.674], ["O", 0.3794, 0.5356, 0.8126], ["O", 0.132, 0.6211, 0.492], ["O", 0.3456, 0.7631, 0.5126], ["Lu", 0.3055, 0.9043, 0.6385], ["O", 0.5088, 0.1402, 0.7375], ["O", 0.7407, 0.4202, 0.8033], ["Al", 0.7441, 0.0705, 0.8062], ["Al", 0.7557, 0.6535, 0.9158], ["O", 0.3225, 0.3807, 0.751], ["O", 0.6455, 0.077, 0.6703], ["O", 0.7622, 0.8598, 0.5235], ["O", 0.0588, 0.9013, 0.7635], ["Lu", 0.2225, 0.7471, 0.8512], ["O", 0.989, 0.8209, 0.9625], ["Al", 0.3786, 0.5743, 0.6959], ["O", 0.328, 0.5533, 0.576], ["O", 0.0376, 0.7996, 0.8475], ["O", 0.3723, 0.991, 0.7923], ["Lu", 0.8762, 0.9321, 0.7419], ["Al", 0.2106, 0.4929, 0.6009], ["Lu", 0.61, 0.7636, 0.6167], ["O", 0.4654, 0.9921, 0.5237], ["O", 0.6211, 0.1489, 0.9688], ["O", 0.9491, 0.5853, 0.8336], ["O", 0.5383, 0.9398, 0.9311], ["O", 0.1356, 0.946, 0.627], ["Al", 0.9548, 0.1703, 0.8214], ["O", 0.6296, 0.4359, 0.72], ["Lu", 0.3552, 0.3948, 0.538], ["O", 0.4316, 0.4436, 0.6732], ["O", 0.6621, 0.9346, 0.6109], ["O", 0.1612, 0.0255, 0.8286], ["Lu", 0.6499, 0.2599, 0.5839], ["Al", 0.363, 0.6458, 0.6199], ["O", 0.1819, 0.4113, 0.5533], ["O", 0.8864, 0.4982, 0.5856], ["Lu", 0.8638, 0.659, 0.7188], ["Al", 0.3583, 0.9058, 0.7497], ["Al", 0.5045, 0.4471, 0.6231], ["Lu", 0.7549, 0.3568, 0.6752], ["Al", 0.0026, 0.4276, 0.7164], ["Al", 0.616, 0.4691, 0.9144], ["Al", 0.2992, 0.9955, 0.838], ["O", 0.9311, 0.0389, 0.6858], ["O", 0.6197, 0.1009, 0.8313], ["O", 0.3012, 0.9712, 0.7064], ["O", 0.898, 0.3689, 0.8882], ["Al", 0.2834, 0.4985, 0.7771], ["O", 0.4262, 0.1642, 0.9299], ["O", 0.797, 0.2348, 0.6241], ["Al", 0.9715, 0.6787, 0.8751], ["Al", 0.5051, 0.7761, 0.6947], ["O", 0.1402, 0.7306, 0.6923], ["Al", 0.6433, 0.8493, 0.9198], ["O", 0.7285, 0.0354, 0.753], ["O", 0.3532, 0.7737, 0.5959], ["O", 0.4857, 0.5966, 0.7335], ["O", 0.887, 0.8962, 0.6045], ["O", 0.7001, 0.2505, 0.728], ["O", 0.7156, 0.539, 0.8804], ["Lu", 0.0317, 0.604, 0.548], ["Lu", 0.7594, 0.3155, 0.8585], ["O", 0.2616, 0.903, 0.8782], ["Lu", 0.6454, 0.9873, 0.5478], ["O", 0.158, 0.4669, 0.7994], ["Lu", 0.371, 0.9838, 0.928], ["Lu", 0.4655, 0.3119, 0.7212], ["Lu", 0.2295, 0.3815, 0.6851], ["O", 0.1244, 0.6487, 0.891], ["Lu", 0.451, 0.6893, 0.7883], ["Al", 0.0964, 0.6284, 0.658], ["O", 0.1065, 0.329, 0.7313], ["Al", 0.8301, 0.8912, 0.8626], ["O", 0.9826, 0.2904, 0.5667], ["O", 0.4594, 0.4981, 0.5071], ["O", 0.0823, 0.5029, 0.6837], ["O", 0.2009, 0.1739, 0.5793], ["Lu", 0.4606, 0.3973, 0.8404], ["Al", 0.8796, 0.1039, 0.9178], ["Al", 0.889, 0.1887, 0.584], ["O", 0.6166, 0.6923, 0.6819], ["O", 0.8189, 0.0176, 0.9615], ["O", 0.6303, 0.1285, 0.4992], ["O", 0.1072, 0.6789, 0.7835], ["O", 0.35, 0.2513, 0.8267], ["Al", 0.0154, 0.7906, 0.7943], ["O", 0.7039, 0.9348, 0.8833], ["O", 0.5387, 0.3189, 0.786], ["Al", 0.6445, 0.1179, 0.7217], ["O", 0.3593, 0.8863, 0.9852], ["Al", 0.8928, 0.3971, 0.547], ["Al", 0.3923, 0.8671, 0.5478], ["O", 0.837, 0.9616, 0.816], ["O", 0.5083, 0.8786, 0.6574], ["O", 0.1932, 0.124, 0.7546]]}, "structure_after_r2scan": {"lattice_angstrom": [[12.272, 0.0, 0.0], [0.0, 12.272, 0.0], [0.0, 0.0, 32.523]], "sites_fractional": [["Ga", 0.0223, 0.0046, 0.4742], ["Ga", 0.2358, 0.1863, 0.4757], ["Ga", 0.0271, 0.5141, 0.4609], ["Ga", 0.2371, 0.7069, 0.4711], ["Ga", 0.5128, 0.0382, 0.4713], ["Ga", 0.731, 0.2225, 0.4814], ["Ga", 0.5405, 0.5294, 0.461], ["Ga", 0.7138, 0.7455, 0.4811], ["Sb", 0.1386, 0.3582, 0.4275], ["Sb", 0.3734, 0.1214, 0.4198], ["Sb", 0.129, 0.8629, 0.4277], ["Sb", 0.3786, 0.6195, 0.4186], ["Sb", 0.6416, 0.3674, 0.4265], ["Sb", 0.8774, 0.1221, 0.4314], ["Sb", 0.6195, 0.8807, 0.4276], ["Sb", 0.8688, 0.6356, 0.4291], ["Ga", 0.9989, 0.2492, 0.3798], ["Ga", 0.2457, 0.9896, 0.3771], ["Ga", 0.9964, 0.7501, 0.3786], ["Ga", 0.2484, 0.4915, 0.3767], ["Ga", 0.5033, 0.2561, 0.3777], ["Ga", 0.7518, 0.9995, 0.38], ["Ga", 0.5005, 0.7559, 0.377], ["Ga", 0.7575, 0.5037, 0.3786], ["Sb", 0.125, 0.125, 0.3302], ["Sb", 0.375, 0.375, 0.3302], ["Sb", 0.125, 0.625, 0.3302], ["Sb", 0.375, 0.875, 0.3302], ["Sb", 0.625, 0.125, 0.3302], ["Sb", 0.875, 0.375, 0.3302], ["Sb", 0.625, 0.625, 0.3302], ["Sb", 0.875, 0.875, 0.3302], ["Ga", 0.0, 0.0, 0.283], ["Ga", 0.25, 0.25, 0.283], ["Ga", 0.0, 0.5, 0.283], ["Ga", 0.25, 0.75, 0.283], ["Ga", 0.5, 0.0, 0.283], ["Ga", 0.75, 0.25, 0.283], ["Ga", 0.5, 0.5, 0.283], ["Ga", 0.75, 0.75, 0.283], ["Sb", 0.125, 0.375, 0.2358], ["Sb", 0.375, 0.125, 0.2358], ["Sb", 0.125, 0.875, 0.2358], ["Sb", 0.375, 0.625, 0.2358], ["Sb", 0.625, 0.375, 0.2358], ["Sb", 0.875, 0.125, 0.2358], ["Sb", 0.625, 0.875, 0.2358], ["Sb", 0.875, 0.625, 0.2358], ["Ga", 0.0, 0.25, 0.1887], ["Ga", 0.25, 0.0, 0.1887], ["Ga", 0.0, 0.75, 0.1887], ["Ga", 0.25, 0.5, 0.1887], ["Ga", 0.5, 0.25, 0.1887], ["Ga", 0.75, 0.0, 0.1887], ["Ga", 0.5, 0.75, 0.1887], ["Ga", 0.75, 0.5, 0.1887], ["Sb", 0.125, 0.125, 0.1415], ["Sb", 0.375, 0.375, 0.1415], ["Sb", 0.125, 0.625, 0.1415], ["Sb", 0.375, 0.875, 0.1415], ["Sb", 0.625, 0.125, 0.1415], ["Sb", 0.875, 0.375, 0.1415], ["Sb", 0.625, 0.625, 0.1415], ["Sb", 0.875, 0.875, 0.1415], ["Ga", 0.9953, 0.003, 0.0942], ["Ga", 0.2492, 0.2506, 0.0909], ["Ga", 0.9979, 0.4982, 0.0924], ["Ga", 0.2502, 0.7505, 0.0971], ["Ga", 0.4925, 0.0106, 0.0917], ["Ga", 0.7404, 0.2613, 0.0961], ["Ga", 0.5092, 0.4922, 0.0933], ["Ga", 0.7506, 0.7505, 0.0925], ["Sb", 0.1146, 0.3674, 0.0415], ["Sb", 0.3697, 0.1313, 0.0385], ["Sb", 0.1147, 0.8619, 0.0516], ["Sb", 0.3787, 0.6276, 0.0493], ["Sb", 0.6118, 0.3571, 0.0428], ["Sb", 0.8651, 0.1395, 0.0495], ["Sb", 0.6314, 0.8925, 0.0447], ["Sb", 0.8686, 0.6183, 0.0443], ["Ga", 0.9516, 0.2673, 0.9924], ["Ga", 0.2409, 0.9737, 0.0047], ["Ga", 0.0225, 0.7175, 0.0015], ["Ga", 0.2302, 0.5256, 0.0069], ["Ga", 0.4968, 0.2244, 0.9732], ["Ga", 0.7181, 0.0578, 0.999], ["Ga", 0.4586, 0.8028, 0.0145], ["Ga", 0.754, 0.473, 0.0004], ["Lu", 0.3764, 0.1079, 0.5692], ["O", 0.0505, 0.2571, 0.8236], ["Al", 0.036, 0.5305, 0.7931], ["Lu", 0.1051, 0.9957, 0.8951], ["Al", 0.251, 0.0919, 0.7027], ["O", 0.3903, 0.7076, 0.8525], ["O", 0.983, 0.9491, 0.5257], ["O", 0.7646, 0.6827, 0.6126], ["Al", 0.3323, 0.1943, 0.8841], ["Al", 0.1897, 0.6919, 0.7379], ["Lu", 0.4576, 0.6373, 0.5377], ["O", 0.2727, 0.5335, 0.6483], ["Lu", 0.1227, 0.0089, 0.5632], ["Al", 0.8382, 0.5613, 0.6242], ["O", 0.7168, 0.6045, 0.7507], ["O", 0.3981, 0.03, 0.6296], ["O", 0.6079, 0.6398, 0.4939], ["O", 0.1666, 0.3481, 0.6233], ["O", 0.2777, 0.5022, 0.9494], ["O", 0.3885, 0.0578, 0.8641], ["O", 0.9817, 0.084, 0.7738], ["O", 0.3397, 0.2189, 0.5149], ["O", 0.2683, 0.5689, 0.7324], ["Lu", 0.1923, 0.2646, 0.7871], ["O", 0.2004, 0.9919, 0.9506], ["O", 0.5569, 0.0971, 0.5881], ["O", 0.8724, 0.3934, 0.974], ["Al", 0.6615, 0.34, 0.7625], ["Al", 0.6185, 0.5635, 0.7152], ["O", 0.3851, 0.6887, 0.6697], ["O", 0.1948, 0.1564, 0.8923], ["O", 0.501, 0.3739, 0.9541], ["O", 0.5819, 0.6324, 0.823], ["Lu", 0.4694, 0.121, 0.8001], ["Al", 0.5417, 0.9982, 0.6347], ["O", 0.8882, 0.748, 0.7681], ["O", 0.7596, 0.1511, 0.8966], ["Al", 0.9202, 0.4485, 0.9255], ["O", 0.32, 0.2126, 0.6913], ["Lu", 0.7915, 0.0173, 0.632], ["O", 0.2892, 0.9487, 0.5642], ["Al", 0.3895, 0.4326, 0.9275], ["Al", 0.8645, 0.7697, 0.6362], ["O", 0.4743, 0.812, 0.741], ["O", 0.0653, 0.4272, 0.9265], ["O", 0.8344, 0.8087, 0.6872], ["Al", 0.1431, 0.5454, 0.9319], ["O", 0.7581, 0.7769, 0.9444], ["Al", 0.1236, 0.2809, 0.578], ["O", 0.1233, 0.1067, 0.6772], ["O", 0.595, 0.3337, 0.8793], ["O", 0.5006, 0.5766, 0.6062], ["Al", 0.1057, 0.0087, 0.7783], ["Al", 0.0421, 0.0169, 0.6485], ["O", 0.9732, 0.1122, 0.8725], ["O", 0.4522, 0.3321, 0.5836], ["O", 0.9464, 0.7246, 0.5453], ["O", 0.9158, 0.9341, 0.8998], ["O", 0.2775, 0.7743, 0.7691], ["O", 0.3438, 0.34, 0.8912], ["O", 0.5299, 0.7999, 0.5547], ["Lu", 0.7539, 0.5764, 0.8163], ["O", 0.4799, 0.5159, 0.8955], ["O", 0.9547, 0.4593, 0.5073], ["Lu", 0.6081, 0.0725, 0.899], ["Lu", 0.057, 0.2685, 0.892], ["O", 0.9699, 0.1827, 0.9451], ["O", 0.7713, 0.2982, 0.5322], ["O", 0.9806, 0.0825, 0.6061], ["Al", 0.8684, 0.8704, 0.9471], ["O", 0.8993, 0.59, 0.9176], ["O", 0.7817, 0.0801, 0.5663], ["O", 0.1215, 0.6127, 0.9803], ["O", 0.6281, 0.3677, 0.6261], ["O", 0.826, 0.7266, 0.8665], ["O", 0.9532, 0.5063, 0.7498], ["O", 0.9441, 0.6502, 0.648], ["O", 0.1109, 0.5842, 0.6034], ["O", 0.9066, 0.3081, 0.6991], ["O", 0.8138, 0.1778, 0.8123], ["Al", 0.5112, 0.6439, 0.8704], ["Lu", 0.995, 0.1685, 0.7155], ["O", 0.6904, 0.5269, 0.9524], ["O", 0.6034, 0.7016, 0.9047], ["O", 0.1339, 0.0906, 0.4969], ["Al", 0.8913, 0.8516, 0.5476], ["O", 0.7959, 0.5076, 0.6715], ["O", 0.3768, 0.5174, 0.8093], ["O", 0.1277, 0.6103, 0.4899], ["O", 0.3418, 0.7532, 0.5096], ["Lu", 0.3035, 0.8878, 0.6362], ["O", 0.503, 0.1192, 0.7361], ["O", 0.7347, 0.4034, 0.8011], ["Al", 0.7405, 0.0536, 0.8047], ["Al", 0.7503, 0.636, 0.9139], ["O", 0.3177, 0.3608, 0.7492], ["O", 0.6415, 0.0593, 0.6688], ["O", 0.7605, 0.8463, 0.522], ["O", 0.0527, 0.8845, 0.7622], ["Lu", 0.2175, 0.7297, 0.8499], ["O", 0.9874, 0.8098, 0.9611], ["Al", 0.3742, 0.5565, 0.6931], ["O", 0.3195, 0.5412, 0.5723], ["O", 0.0338, 0.7804, 0.8456], ["O", 0.3676, 0.9708, 0.7911], ["Lu", 0.8703, 0.9126, 0.7403], ["Al", 0.2061, 0.4771, 0.599], ["Lu", 0.6034, 0.7474, 0.6143], ["O", 0.462, 0.9819, 0.5219], ["O", 0.6211, 0.1359, 0.9673], ["O", 0.9454, 0.5674, 0.8316], ["O", 0.5353, 0.9238, 0.9305], ["O", 0.1331, 0.9288, 0.6251], ["Al", 0.952, 0.1538, 0.8207], ["O", 0.6232, 0.4185, 0.7181], ["Lu", 0.3496, 0.3827, 0.5352], ["O", 0.4296, 0.425, 0.6716], ["O", 0.6579, 0.9182, 0.6089], ["O", 0.1568, 0.0057, 0.8278], ["Lu", 0.6495, 0.2405, 0.5811], ["Al", 0.3579, 0.6292, 0.6171], ["O", 0.1746, 0.3976, 0.551], ["O", 0.8813, 0.4823, 0.5832], ["Lu", 0.8567, 0.6406, 0.7169], ["Al", 0.3536, 0.8877, 0.7478], ["Al", 0.4994, 0.4285, 0.621], ["Lu", 0.7481, 0.3383, 0.6735], ["Al", 0.998, 0.4087, 0.7145], ["Al", 0.6098, 0.4507, 0.9136], ["Al", 0.2952, 0.9767, 0.837], ["O", 0.9258, 0.0192, 0.6839], ["O", 0.6157, 0.0841, 0.8295], ["O", 0.2965, 0.9523, 0.7044], ["O", 0.8947, 0.3535, 0.8871], ["Al", 0.2795, 0.4802, 0.7744], ["O", 0.4257, 0.1498, 0.9283], ["O", 0.7944, 0.2178, 0.6228], ["Al", 0.9667, 0.6608, 0.873], ["Al", 0.4994, 0.7587, 0.6925], ["O", 0.1314, 0.7106, 0.6905], ["Al", 0.6395, 0.8329, 0.9187], ["O", 0.7249, 0.019, 0.7513], ["O", 0.353, 0.7574, 0.5929], ["O", 0.4801, 0.5813, 0.7309], ["O", 0.8827, 0.879, 0.603], ["O", 0.6922, 0.2326, 0.7262], ["O", 0.7093, 0.521, 0.8786], ["Lu", 0.0282, 0.5875, 0.5464], ["Lu", 0.7558, 0.301, 0.8569], ["O", 0.2585, 0.885, 0.8777], ["Lu", 0.6413, 0.9709, 0.5456], ["O", 0.1541, 0.4488, 0.7969], ["Lu", 0.3682, 0.9702, 0.9272], ["Lu", 0.4595, 0.2925, 0.7192], ["Lu", 0.2245, 0.3635, 0.6828], ["O", 0.1205, 0.63, 0.8895], ["Lu", 0.4478, 0.6732, 0.7864], ["Al", 0.0859, 0.61, 0.6564], ["O", 0.1009, 0.3093, 0.7292], ["Al", 0.825, 0.8736, 0.861], ["O", 0.9773, 0.2742, 0.5643], ["O", 0.4554, 0.4862, 0.5048], ["O", 0.0764, 0.4828, 0.6809], ["O", 0.197, 0.1595, 0.5771], ["Lu", 0.4558, 0.3801, 0.8385], ["Al", 0.876, 0.0897, 0.9166], ["Al", 0.887, 0.1717, 0.5831], ["O", 0.6107, 0.6746, 0.6792], ["O", 0.8171, 0.0034, 0.96], ["O", 0.6257, 0.121, 0.4989], ["O", 0.1031, 0.6606, 0.7814], ["O", 0.3457, 0.2351, 0.8257], ["Al", 0.0112, 0.7722, 0.7924], ["O", 0.7001, 0.9188, 0.8822], ["O", 0.5328, 0.3002, 0.7843], ["Al", 0.6386, 0.0992, 0.7203], ["O", 0.3598, 0.8807, 0.9864], ["Al", 0.8889, 0.3821, 0.5443], ["Al", 0.3899, 0.8556, 0.5449], ["O", 0.8311, 0.9429, 0.8141], ["O", 0.5035, 0.8616, 0.6551], ["O", 0.1918, 0.1052, 0.7538]]}, "definitions": "The barrier for holes is the channel's valence edge less the insulator's, and that for electrons is the insulator's conduction edge less the channel's. By our own rule, the glass's valence edge passes over one filled level for every 20 anions, which in oxides usually puts it 0.2 to 0.7 eV under the highest, and with nitrogen can put it further. Its conduction edge passes over up to as many empty levels that are spread over fewer than ten atoms.", "run_times": ["r²SCAN and HSE06 on the channel's crystal in our DFT code (8 atoms): 64 s on 16 vCPUs (AMD EPYC).", "melt, quench and vibrations of the glass with PET-MAD, 6 runs (115 atoms): 1,601 to 2,385 s each on 4 vCPUs (AMD EPYC, Intel Xeon).", "r²SCAN relaxation of the glass in our DFT code, 6 runs (115 atoms): 140 to 464 s each on 16 vCPUs (AMD EPYC, Intel Xeon).", "levels of the glass in our DFT code, once with HSE06 and twice with dielectric-dependent PBE0, 6 runs (115 atoms): 364 to 655 s each on 16 vCPUs (AMD EPYC, Intel Xeon).", "melt and quench of the insulator on the channel with PET-MAD, 10 runs (270 atoms): 720 to 1,387 s each on 16 vCPUs (AMD EPYC, Intel Xeon).", "r²SCAN relaxation of the stack in our DFT code, 10 runs (270 atoms): 341 to 865 s each on 16 vCPUs (AMD EPYC, Intel Xeon)."]}